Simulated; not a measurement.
{"formula": "V5Mn", "space_group": "C2/m", "property": "altermagnetism and spin splitting", "method": {"name": "r²SCAN", "program": "dft", "known_error": "Its classing of a given order agreed with a second analysis for all 137 antiferromagnets in our tests, so it is as sure as the calculated order and structure."}, "caution": "The crystal's structure or ground state is in some doubt; see the notes after the results.", "values": {"is_altermagnet": false, "largest_spin_moment_within_a_sphere_μB": 1.13}, "structure": {"cell": {"a": 9.44, "b": 2.93, "c": 5.915, "beta": 110.48}, "sites": [["V", "2a", 0, 0, 0], ["V", "4i", 0.3371, 0, 0.1761], ["V", "4i", 0.3371, 0, 0.6649], ["Mn", "2c", 0, 0, 0.5]], "relaxed_in": "r²SCAN", "starting_structure": "a calculated one from the Alexandria database"}, "ground_state": {"method": "r²SCAN", "program": "dft", "energy_above_hull_meV_per_atom": 15, "magnetic_order": "antiferromagnetic", "kind_of_order_is_decided_in_this_method": false}, "notes_on_the_results": {"notes": ["In the calculated order, spins are opposed in all of the Mn–V2 pairs at 2.47 Å and in all of the V2–V2 pairs at 2.61 Å. An element's sites are numbered as they come in the structure. The real crystal's pattern can be another.", "It isn't an altermagnet, since a translation takes one spin's atoms to the other's, which makes the two spins' bands the same at every k-point. None of the orders that were searched is one.", "The remaining notes are on the crystal's structure and ground state.", "The magnetic order is undecided, since the lowest states are too close to rank with confidence. Only some starts reach its moments, and DFT often gives such a metal moments that the real one lacks, so this one's may not be real."]}}